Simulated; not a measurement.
{"kind": "the pinning of a ferroelectric domain wall by a point defect", "material": "GaN", "phase": "wurtzite (P6₃mc), whose non-polar parent has flat hexagonal layers. That phase is assumed, and needn't be the stable one, nor switch in practice", "condition": "on its own relaxed lattice", "wall": "180° wall on (11-20), the armchair inversion boundary", "defect": "Y in place of Ga, neutral", "site": "at (0.333, 0.667, 0) of the non-polar parent's cell", "method": "Plane-wave PAW DFT at 0 K, with no applied field and no zero-point energy, in our DFT code, whose builds are named with the runs below. The main method is r²SCAN+rVV10, on whose forces the structures were relaxed. The periodic cell has 240 sites and two walls, and is 24 Å long. Its vectors are held at the clean cell's, midway through a step. The defect repeats every 10.3 Å along the wall, one to 114 Å², and every energy is for that area. One wall was put at 6 places, 1.6 Å apart. At each, the defect began on its own site, wherever the switching had carried that, and its diffusion wasn't searched. Deep in a domain the defect lies 7.1 Å or more from either wall. Each time DFT relaxed it, the learned potential PET-MAD then relaxed 11 shaken copies, and DFT tried the lowest other forms that it found, and those from the wall's other places, if any. A wall's stated distance leaves out any slide or lean of under a fifth of a step. At its lowest place, the host's moves and any empty site count from a clean cell whose wall lies only about there, which can shift them by 0.1 Å or more. A climbing elastic band joins each place to the next. It began on the clean wall's path, and on another too where PET-MAD found a lower one from other orders of the moving rows. The wall was held flat, so that all the rows of atoms in one plane reverse together, and PET-MAD proposed the band's steps. A wall that moves row by row meets lower barriers. The values in r²SCAN, PBEsol, LDA and HSE06 are single points on the main method's structures, stretched to each one's own lattice, which tend to agree better than separate relaxations would. Our DFT code's energies are on a shifted 2×2×1 k-mesh, at a cutoff of 540 eV (510 in HSE06). Its search for lower electronic states was on for each of those points, which were closed shells, without spin.", "numerical_checks": "For 55 cases in AlN, GaN and ZnO, a cell of 1.5 or 2 times the area, with longer columns, changed 54 bindings by 0.012 eV on average (7% of their mean size, and 0.15 eV at most, though some under 0.04 eV rose by half or more), and one by 0.22 eV, or 46% (GaN's N vacancy with a charge of +3, which took another form in the wider cell). But the barrier through the defect, less the clean wall's, fell in 46 of the 47 that have one, on average by about 100% of its mean size, and in nine enough to change its sign. For three defects in PbTiO₃, at 2.25 times the area, those two changes were 27% and 87%. For six at HfO₂'s Pbca wall, at twice the area, they were 7% and 104%, and for a charged vacancy the second changed sign. At another of HfO₂'s (010) walls three bindings fell by 8 to 38%, most for a charged vacancy that had held the wall partway through a step. So barriers, and such bindings, hold only for the cell that is named. Other walls of fluorites, and the niobates, hadn't been compared so. In 16 cases VASP's bindings on the same structures differed by 4% on average. Three times as many shaken copies changed none of 15 defects in AlN, HfO₂ and PbTiO₃ by over 1 meV, but shakes can miss a lower form altogether. Only fluorites can have had such starts, and the method says if they did. ", "series": ["The 180° wall on (11-20), the armchair inversion boundary, in GaN, on its own relaxed lattice, with a defect at (0.333, 0.667, 0) of the non-polar parent's cell, in a supercell of 240 sites, changing the defect"], "lab_check": "No measured barrier or binding energy was found, nor any directly measured wall energy, so those are unchecked. The main method met five of six marks on walls' structure and gap, which were set beforehand. At GaN's (10-10) wall one domain's Ga layers lie 7.5 pm along c from the other's N layers, against a measured 8 ± 1 (7% less), and the wall expands by 4.7 pm, against 0 ± 4, which is the miss (1.7% of the planes' spacing; Labat et al., doi:10.1021/acsnano.5b03857). That plane is lower than (11-20), as is seen. The gap there is unchanged within 0.4%, where luminescence suggests a fall of 0.55% (arXiv:1607.04036). That met its mark only barely, so small changes of a gap shouldn't be trusted. In GaN with 31% Sc, the steps between facing columns are 2% larger for the metals, and 15% smaller for N, than those imaged in a film that its authors modelled at that share (arXiv:2312.08645).", "frame": "The wall lies in the xy plane, with the domain A above it and B below, and a step moves it upwards, so that B grows. From the non-polar parent, A's cations are shifted against its anions towards +x, and B's towards −x, and at a 90° wall both towards +z as well. A row is a line of atoms along x.", "meanings": "The binding energy is how far the lowest of the wall's places lies below the defect deep in the domain that it prefers. It's about zero or negative for a defect that repels the wall. The highest climb is the largest rise from any place to a later one as the wall passes, where steps beyond those calculated are taken to have the clean barrier.", "binding_energy_eV": {"r²SCAN+rVV10": 0.128, "r²SCAN": 0.11, "PBEsol": 0.124, "LDA": 0.144, "HSE06": 0.108}, "energy_deep_in_B_less_that_deep_in_A_eV": {"r²SCAN+rVV10": 0.0, "r²SCAN": 0.0, "PBEsol": 0.0, "LDA": 0.0, "HSE06": 0.0}, "clean_wall's_barrier_eV": {"r²SCAN+rVV10": 2.263, "r²SCAN": 2.256, "PBEsol": 2.176, "LDA": 2.277, "HSE06": 2.262}, "barrier_of_the_step_through_the_defect_upwards_and_downwards_eV": {"r²SCAN+rVV10": [1.99, 1.991], "r²SCAN": [1.997, 1.997], "PBEsol": [1.911, 1.91], "LDA": [1.992, 1.992], "HSE06": [2.006, 2.006]}, "highest_climb_to_pass_the_defect_upwards_and_downwards_eV": {"r²SCAN+rVV10": [2.408, 2.409], "r²SCAN": [2.38, 2.381], "PBEsol": [2.318, 2.318], "LDA": [2.442, 2.443], "HSE06": [2.382, 2.382]}, "agreement": "The methods agree on the sign of the defect's binding energy to the wall, and span 25% of the largest value. The methods agree on the sign of the barrier of the step through the defect, as the mean of its two directions, less the clean wall's, and span 10% of the largest value. The methods agree on the sign of the highest climb to pass the defect, in the harder direction, less the clean wall's barrier, and span 28% of the largest value.", "as_the_wall_passes": {"states": ["defect deep in A", "wall 4.0 Å below the defect", "top of band 1", "wall 2.4 Å below the defect", "top of band 2", "wall 0.8 Å below the defect", "top of band 3", "wall 0.8 Å above the defect", "top of band 4", "wall 2.4 Å above the defect", "top of band 5", "wall 4.0 Å above the defect", "defect deep in B"], "energies_eV": {"r²SCAN+rVV10": [0.0, -0.025, 2.281, 0.051, 2.23, -0.128, 1.862, -0.128, 2.23, 0.051, 2.279, -0.025, 0.0], "r²SCAN": [0.0, -0.026, 2.271, 0.05, 2.232, -0.11, 1.886, -0.11, 2.233, 0.05, 2.27, -0.025, 0.0], "PBEsol": [0.0, -0.022, 2.194, 0.046, 2.128, -0.124, 1.786, -0.124, 2.129, 0.046, 2.194, -0.021, 0.0], "LDA": [0.0, -0.023, 2.299, 0.051, 2.221, -0.144, 1.849, -0.144, 2.221, 0.051, 2.299, -0.023, 0.0], "HSE06": [0.0, -0.024, 2.275, 0.048, 2.241, -0.108, 1.899, -0.108, 2.241, 0.049, 2.274, -0.024, 0.0]}}, "in_r²SCAN+rVV10": {"clean_wall_energy_mJ_per_m2": 398, "single_domain": {"lattice_Å": {"a": 3.177, "c": 5.174}, "change_of_polarisation_as_the_wall_passes_by_Berry_phases_µC_per_cm2": 268.4}, "deep_in_A": {"Y in place of Ga": {"distances_to_the_nearest_counter_ions_Å": [2.18, 2.18, 2.18, 2.2, 3.08], "Bader_charge": 2.0}, "furthest_move_of_a_host_atom": "N, by 0.26 Å"}, "deep_in_B": {"Y in place of Ga": {"distances_to_the_nearest_counter_ions_Å": [2.18, 2.18, 2.18, 2.2, 3.08], "Bader_charge": 1.99}, "furthest_move_of_a_host_atom": "N, by 0.26 Å"}, "at_the_lowest_of_the_wall's_places": {"Y in place of Ga": {"distances_to_the_nearest_counter_ions_Å": [2.15, 2.17, 2.18, 2.28, 2.84], "Bader_charge": 2.0}, "furthest_move_of_a_host_atom": "N, by 0.29 Å"}}, "from_the_last_filled_level_to_the_first_empty_one_on_the_k-mesh_deep_in_A_deep_in_B_and_at_the_lowest_place_eV": {"r²SCAN+rVV10": [3.22, 3.22, 3.2], "HSE06": [4.05, 4.05, 4.04], "with_the_walls_and_no_defect": {"r²SCAN+rVV10": 3.21, "HSE06": 4.04}}, "structure_in_r²SCAN+rVV10": {"about": "The atoms within 3.9 Å of the defect at the lowest of the wall's places, in Å from it.", "atoms": ["Y 0.000 0.000 0.000", "N 0.447 2.100 -0.037", "N -0.212 -1.036 1.900", "N 0.473 -1.043 -1.850", "N -2.276 -0.008 0.009", "N 2.842 0.019 -0.032", "Ga -2.155 -0.949 1.705", "Ga 2.382 -0.948 -1.687", "Ga 2.400 1.918 -0.035", "Ga -0.247 -2.791 -1.659", "Ga -0.256 2.833 -1.623", "Ga -0.247 -0.003 -3.269", "Ga 0.446 -2.785 1.735", "Ga 0.468 0.002 3.324", "Ga -2.831 1.808 -0.031", "Ga 0.486 2.862 1.702", "Ga -2.847 -0.913 -1.583", "Ga 3.015 -0.936 1.689", "N 0.378 -3.640 -0.030", "N 0.388 1.845 -3.189", "N -0.165 1.843 3.228", "N -2.195 -2.744 -1.605", "N -2.199 0.004 -3.188", "N -2.201 2.764 -1.599"]}, "run_times": ["r²SCAN+rVV10 relaxation of the unit cell in our DFT code, with starts or steps proposed by the learned potential PET-MAD, and its Berry phases (4 atoms): 25 s on 8 vCPUs (AMD EPYC).", "r²SCAN+rVV10 relaxations and elastic bands of a clean wall in our DFT code, with starts or steps proposed by the learned potential PET-MAD (60 atoms): 821 s on 8 vCPUs (AMD EPYC).", "r²SCAN+rVV10 single points in our DFT code, with a search for lower electronic states (60 atoms): 89 s on 8 vCPUs (AMD EPYC).", "r²SCAN+rVV10 relaxations and elastic bands of the clean wall in the defect's cell, in our DFT code, with starts or steps proposed by the learned potential PET-MAD (240 atoms): 3,307 s on 32 vCPUs (AMD EPYC).", "r²SCAN+rVV10 relaxations of the defect with the wall at one place, in our DFT code, with starts or steps proposed by the learned potential PET-MAD, 8 runs (240 atoms): 190 to 643 s each on 16 vCPUs (AMD EPYC, Intel Xeon).", "r²SCAN+rVV10 relaxations in our DFT code, where the defect's forms at the wall's places differed, from each other's: 14 s on 16 vCPUs (Intel Xeon).", "r²SCAN+rVV10 elastic bands of one step of the wall, in our DFT code, with starts or steps proposed by the learned potential PET-MAD, 5 runs (240 atoms): 2,162 to 4,587 s each on 16 vCPUs (AMD EPYC, Intel Xeon).", "r²SCAN+rVV10 single points in our DFT code, with a search for lower electronic states, 2 runs (240 atoms): 791 to 4,236 s each on 16 vCPUs (AMD EPYC 9755, Intel Xeon).", "r²SCAN relaxation of the unit cell in our DFT code, with starts or steps proposed by the learned potential PET-MAD, and its Berry phases (4 atoms): 25 s on 8 vCPUs (AMD EPYC).", "r²SCAN single points in our DFT code, with a search for lower electronic states, 2 runs (240 atoms): 1,251 to 3,899 s each on 16 vCPUs (AMD EPYC 9755, Intel Xeon).", "PBEsol relaxation of the unit cell in our DFT code, with starts or steps proposed by the learned potential PET-MAD, and its Berry phases (4 atoms): 22 s on 8 vCPUs (AMD EPYC).", "PBEsol single points in our DFT code, with a search for lower electronic states, 2 runs (240 atoms): 424 to 1,399 s each on 16 vCPUs (AMD EPYC, AMD EPYC 9755).", "LDA relaxation of the unit cell in our DFT code, with starts or steps proposed by the learned potential PET-MAD, and its Berry phases (4 atoms): 28 s on 8 vCPUs (AMD EPYC).", "LDA single points in our DFT code, with a search for lower electronic states, 2 runs (240 atoms): 297 to 1,395 s each on 16 vCPUs (AMD EPYC, AMD EPYC 9755).", "HSE06 relaxation of the unit cell in our DFT code, with starts or steps proposed by the learned potential PET-MAD (4 atoms): 28 s on 8 vCPUs (AMD EPYC).", "HSE06 single points in our DFT code, with a search for lower electronic states, 2 runs (240 atoms): 207 to 380 s each on one H100."]}